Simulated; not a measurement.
{"formula": "Ag2Nb4O11", "space_group": "Cc", "property": "relaxed structure and formation energy", "method": {"name": "r²SCAN", "program": "dft", "known_error": "On oxides and halides in our tests, it missed measured formation enthalpies by 0.07 eV per atom and volumes by 1% on average. Its competing phases and elements may have used any of our builds. Put on one zero, their energies agreed within 0.13 meV per atom in nine of ten, but about one magnetic run in fifty ended in another state."}, "notes": ["DFT took every step of the relaxation. No distortion of lower symmetry was looked for, except any that an order of spins or orbitals brings, so the crystal may be unstable against one.", "The hull is built from a list of measured and predicted phases of these elements, in the same method. Most of those were relaxed by a learned potential and then loosely by DFT, which in a few left the potential's cell as it was.", "In our tests the cohesive energies of 22 transition metals missed by 0.4 eV per atom on average, and a compound carries its elements' errors in proportion.", "A label such as Ag1 counts that element's sites, in the structure's order.", "The formation energy is relative to fcc Ag, bcc Nb and O₂ molecules.", "r²SCAN puts Cu's and Ag's filled d levels too high, so such a compound's gap is typically 0.8 to 1.5 eV too narrow, and can close."], "structure": {"cell": {"a": 11.048, "b": 6.106, "c": 12.822, "beta": 105.65}, "sites": [["Ag", "4a", 0, 0.2367, 0], ["Ag", "4a", 0.1588, 0.261, 0.4807], ["Nb", "4a", 0.0746, 0.3765, 0.7466], ["Nb", "4a", 0.2464, 0.0732, 0.2343], ["Nb", "4a", 0.3349, 0.2384, 0.9938], ["Nb", "4a", 0.3915, 0.4244, 0.7357], ["O", "4a", -0.0094, 0.3656, 0.5728], ["O", "4a", 0.0692, 0.019, 0.7362], ["O", "4a", 0.1474, 0.3645, 0.8943], ["O", "4a", 0.1831, 0.3617, 0.231], ["O", "4a", 0.2315, 0.087, 0.0744], ["O", "4a", 0.2259, 0.2558, 0.7044], ["O", "4a", 0.3022, 0.0071, 0.3871], ["O", "4a", 0.3385, 0.4896, 0.5774], ["O", "4a", 0.4087, 0.2452, 0.2587], ["O", "4a", 0.3999, 0.4142, 0.8885], ["O", "4a", 0.4534, 0.1353, 0.7358]], "relaxed_in": "r²SCAN", "before_relaxation": {"source": "a measured one from the Crystallography Open Database", "space_group": "Cc", "cell": {"a": 10.764, "b": 6.201, "c": 12.858, "beta": 106.18}, "sites": [["Ag", "4a", 0, 0.2458, 0], ["Ag", "4a", 0.1561, 0.2531, 0.4699], ["Nb", "4a", 0.0806, 0.3818, 0.7387], ["Nb", "4a", 0.2606, 0.066, 0.2348], ["Nb", "4a", 0.3327, 0.2411, 0.9878], ["Nb", "4a", 0.3974, 0.428, 0.734], ["O", "4a", 0.0008, 0.37, 0.5895], ["O", "4a", 0.0766, 0.0042, 0.7226], ["O", "4a", 0.1633, 0.356, 0.9039], ["O", "4a", 0.2053, 0.38, 0.2201], ["O", "4a", 0.2375, 0.064, 0.0753], ["O", "4a", 0.2394, 0.232, 0.7023], ["O", "4a", 0.3078, 0.027, 0.3897], ["O", "4a", 0.349, 0.496, 0.5766], ["O", "4a", 0.4161, 0.251, 0.2615], ["O", "4a", 0.4207, 0.383, 0.8943], ["O", "4a", 0.4558, 0.123, 0.734]]}}, "values": {"formation_energy_eV_per_atom": -2.417, "energy_above_hull_meV_per_atom": 4, "cohesive_energy_eV_per_atom": 6.11, "band_gap_eV": 2.53, "gap_is_direct": false, "least_direct_gap_eV": 2.55, "density_g_per_cm3": 6.09, "volume_Å3_per_atom": 12.25, "magnetic_order": "none", "dimensions_of_bonding": 3, "is_polar": true, "nearest_neighbours_Å": {"Nb–O": 1.85, "Ag–O": 2.47}, "neighbours": {"Ag1": "7 O at 2.51 to 2.99 Å [1 more O at 3.20 Å]", "Ag2": "7 O at 2.47 to 2.98 Å [2 more O at 3.34 to 3.40 Å]", "Nb1": "7 O at 1.85 to 2.19 Å [NbO₇ pentagonal bipyramid]", "Nb2 and Nb4": "7 O (6 at 1.89 to 2.05 and 1 at 2.61 to 2.63 Å)", "Nb3": "6 O (5 at 1.86 to 2.00 and 1 at 2.26 Å) [NbO₆ octahedron, uneven bonds, angles 83 to 98°]", "O1 and O3": "2 Nb (1 at 1.85 to 1.86 and 1 at 2.17 to 2.26 Å) (130 to 132° apart) and 2 Ag at 2.51 to 2.61 Å", "O2": "3 Nb (2 at 2.04 and 1 at 2.19 Å)", "O4 and O11": "3 Nb (2 at 1.89 to 2.05 and 1 at 2.61 to 2.63 Å, the nearest two 161 to 162° apart)", "O5, O7 and O8": "2 Nb at 1.93 to 2.01 Å (131 to 143° apart) and 2 Ag at 2.47 to 2.76 Å", "O6 and O9": "3 Nb at 2.02 to 2.05 Å and 1 Ag at 2.76 to 2.99 Å", "O10": "2 Nb at 1.94 and 2.00 Å (140° apart) and 2 Ag at 2.51 and 2.98 Å"}, "shortest_distances_of_other_pairs_Å": {"Nb–Nb": 3.37, "Ag–Nb": 3.54, "Ag–Ag": 3.55}, "lowest_mixture_of_other_formulas": [{"formula": "AgNbO3", "space_group": "C2/m", "share_of_atoms": 0.588, "formation_energy_eV_per_atom": -2.095, "structure_is_by_analogy": true}, {"formula": "Nb2O5", "space_group": "C2/c", "share_of_atoms": 0.412, "formation_energy_eV_per_atom": -2.889, "structure_is_from": "the Materials Project"}], "energy_above_that_mixture_meV_per_atom": 4}, "measured": ["Measured at an unlisted temperature: a = 10.764 Å, b = 6.201 Å, c = 12.858 Å and β = 106.18° (Masó and West, Journal of Materials Chemistry, 2010; COD 7212164). The relaxed volume is 1.1% larger. In the measured cell, the relaxed fractional coordinates put every atom within 0.25 Å of its measured place.", "Measured on Ag2Nb4O11 (R3c): band gap 3.1 eV.", "Measured on Ag2Nb4O11 (R3c): smallest direct gap 3.3 eV (powder, UV-visible diffuse reflectance).", "Measured: volume 12.12 Å³/atom (diffraction)."], "notes_on_the_results": {"notes": ["Through its 7 O, each Ag shares edges with 3 Ag and 6 Nb, and corners with 3 Nb. Through their 7 O, Nb1, Nb2 and Nb4 each share edges with 2 Ag and 4 Nb, and corners with 2 Ag and 4 Nb. Through its 6 O, Nb3 shares edges with 6 Ag, and corners with 6 Nb (Nb–O–Nb 130 to 143°).", "The AgNbO₃ in the mixture lies 15 meV per atom below a measured form, which is in space group Pbcm (COD 1100916).", "Another structure of this formula, one from the Materials Project in space group R3c, lies 1 meV per atom above the crystal, which counts as a tie, and has nearly the same volume.", "The relaxed crystal is itself among the listed phases, one from the Materials Project, and the Materials Project or the COD lists a sample in its space group.", "No moments survive from a start with parallel spins.", "The band gap is indirect, from a point near k = (0.53, 0, −0.11) to the zone-boundary point k = (1, 0, 0). At their nearest, the two edges' k-points lie 0.30 Å⁻¹ apart. The least direct gap lies at a point near k = (0.8, 0, −0.15). Here k is in the reciprocal axes of the conventional cell."]}, "run_times": {"relaxation_and_ground_state": ["The learned potential PET-MAD, first guess at the structure, which DFT may not use (34 atoms): 22 s on 4 vCPUs (Intel Xeon).", "r²SCAN single point, 4 runs (34 atoms): from 16 s (24 k-points, spin-polarised) to 25 s (96 k-points) on 16 vCPUs (AMD EPYC), summing to 82 s.", "r²SCAN relaxation, 4 runs (34 atoms, 24 k-points): from 10 s (3 steps) to 30 s (10 steps) on 16 vCPUs (AMD EPYC), summing to 89 s.", "r²SCAN single point with band energies, 4 runs (34 atoms, 24 k-points): from 11 s (bands at 10 k-points) to 28 s (bands at 65 k-points) on 16 vCPUs (AMD EPYC), summing to 67 s.", "Together these used 65 vCPU-minutes."]}}